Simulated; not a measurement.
{"formula": "CdIn2S4", "space_group": "Fd-3m", "property": "the electronic and static permittivities, Born charges and optical vibrations at Γ", "method": {"name": "the dielectric response, starting from the crystal as relaxed in PBE", "program": "our DFT code", "run_in": "PBE", "as_run": ["Our DFT code calculated the response to a field and the vibrations at Γ by perturbation theory in PBE, for the relaxed crystal. The k-mesh may be coarse for the vibrations. It wasn't refined further, since a small error in their forces would change the static permittivity by under 4%."], "by_quantity": ["birefringence: PBE, of the electrons alone, at long wavelengths; in size", "refractive index: PBE, of the electrons alone, at long wavelengths"], "in_general": "Perturbation theory gives the electronic permittivity and, except in most magnets, the Born charges. Where it can't take the ground state's functional, another stands in. Harmonic vibrations give the ions' part. Against measurements, r²SCAN's electronic permittivity was typically 5% off (HSE06's 2%), at worst 31% high or 66% low, and the top frequency 3%. Across 120 crystals, r²SCAN's static permittivity was typically 4% off below 20, and 21% above. Our DFT code gives the electrons' response and force constants. A repeat uses VASP. Our own scripts take slopes where runs give only forces or Berry phases, impose symmetry and sum rules, find the modes, and apply Gonze and Lee's formulas.", "caveats": ["In our tests r²SCAN's ε∞ was 7% above measurement in GaAs, but 29% in Cu₂O, whose band edge has d states.", "It is calculated as a normal spinel, with all the Cd on the tetrahedral sites. Real samples can be partly inverted."]}, "notes": ["Our DFT code calculated the response to a field and the vibrations at Γ by perturbation theory in PBE, for the relaxed crystal. The k-mesh may be coarse for the vibrations. It wasn't refined further, since a small error in their forces would change the static permittivity by under 4%."], "caution": "Some of these results are doubtful; see the notes after them.", "values": {"electronic_permittivity": 7.3, "static_permittivity": 14.3, "refractive_index": 2.702, "birefringence": 0, "lowest_optical_vibration_at_Γ_in_cm⁻¹": 50, "highest_vibration_at_Γ_without_the_longitudinal_shift_in_cm⁻¹": 335, "highest_vibration_at_Γ_with_the_longitudinal_shift_in_cm⁻¹": 335}, "structure": {"origin_choice": 2, "cell": {"a": 11.015}, "sites": [["Cd", "8a", 0.125, 0.125, 0.125], ["In", "16d", 0.5, 0.5, 0.5], ["S", "32e", 0.2596, 0.2596, 0.2596]], "relaxed_in": "PBE", "starting_structure": "a measured one from the Crystallography Open Database"}, "notes_on_the_results": {"notes": ["Electronic permittivity ε∞, with the ions held: 7.30. Well below the gap and above the vibrations, the mean gives a refractive index of 2.702. In PBE, whose gaps are usually too narrow, the least direct gap is only 1.14 eV, so the index and the figures that follow from it may be too large. In our tests r²SCAN's ε∞ was 7% above measurement in GaAs, but 29% in Cu₂O, whose band edge has d states.", "Born charges in e, as means over directions: Cd +2.60, In +3.45 (principal values +3.00, +3.00 and +4.37), S −2.38 (principal values −2.87, −2.13 and −2.13).", "Static permittivity, with the ions free and the cell held: 14.3. Of the 6.95 that the ions add to the mean, 5.49 comes from the vibration at 201 cm⁻¹ (kinetic energy 69% S and 31% In), 0.73 from that at 277 cm⁻¹ (87% S and 10% In) and 0.59 from that at 161 cm⁻¹ (67% In and 28% Cd). The lowest vibration that adds 0.1 or more is at 66 cm⁻¹ (45% Cd, 43% In and 12% S), and adds 0.15. The polar vibrations' mean frequency, weighted by what each adds and taken over inverse squares, is 186 cm⁻¹.", "Optical vibrations at Γ, without the longitudinal shift, in cm⁻¹: 50 (×3), 66* (×3), 75 (×2), 88 (×3), 161* (×3), 165 (×3), 177 (×2), 179, 201* (×3), 213 (×3), 223 (×3), 259 (×2), 277* (×3), 281 (×3), 332, 335. Those marked * are infrared-active. The lowest one's kinetic energy is 87% In and 13% S, and the highest one's 100% S. With the field that a long polar wave brings, the polar vibrations reach 309 cm⁻¹ at most, so the highest frequency is still the 335 of one that isn't polar."], "on_the_method": {"caveats": ["In PBE, whose gaps are usually too narrow, the least direct gap is only 1.14 eV, so the index and the figures that follow from it may be too large."]}}, "run_times": {"this_calculation": ["Our DFT code, PBE DFPT Γ-point phonons, permittivity and Born charges with their ground state (14 atoms, 4×4×4 k-mesh, 8×8×8 k-mesh for the field's response in a reduced basis): 2.4 min on 16 vCPUs (Intel Xeon)."]}}